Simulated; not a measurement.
{"formula": "Ca2TaVO6", "space_group": "P-1", "property": "relaxed structure and formation energy", "method": {"name": "r²SCAN+U (U = 1 eV on V)", "program": "dft", "known_error": "On oxides and halides with a U in our tests, it missed measured formation enthalpies by 0.03 eV per atom and volumes by 1% on average. Its competing phases and elements may have used any of our builds. Put on one zero, their energies agreed within 0.13 meV per atom in nine of ten, but about one magnetic run in fifty ended in another state."}, "notes": ["A learned potential took the relaxation's first steps, and DFT finished it. No distortion of lower symmetry was looked for, except any that an order of spins or orbitals brings, so the crystal may be unstable against one.", "The values with spin–orbit coupling rest on a further run, with no atom moved and the spins started along c. All the others leave it out.", "The hull is built from a list of measured and predicted phases of these elements, in the same method. Most of those were relaxed by a learned potential and then loosely by DFT, which in a few left the potential's cell as it was.", "The energies of the metals with a U, and of O₂, F₂ and Cl₂, each have a shift that is fitted to measured formation enthalpies.", "A label such as O1 counts that element's sites, in the structure's order.", "The formation energy is relative to fcc Ca, bcc Ta, V's fitted energy and O₂'s fitted energy.", "Its gap is called direct or indirect in the zone of the magnetic cell, which is twice as large as the crystal's primitive cell and folds its bands.", "In our tests on oxides, the gap in r²SCAN with a U missed measured ones by 0.5 eV on average, and was about as often too wide as too narrow.", "r²SCAN+U can choose the wrong magnetic order, or give one to a crystal that really has none.", "With a U, an order of the d orbitals can distort a crystal far more than it really does."], "caution": "Some of these results are doubtful; see the notes after them.", "structure": {"cell": {"a": 5.449, "b": 5.453, "c": 5.509, "alpha": 119.53, "beta": 119.31, "gamma": 90.35}, "sites": [["Ca", "2i", 0.2519, 0.7328, 0.4854], ["Ta", "1a", 0, 0, 0], ["V", "1e", 0.5, 0.5, 0], ["O", "2i", 0.1958, 0.6954, 0.0007], ["O", "2i", 0.2561, 0.1543, 0.9116], ["O", "2i", 0.2954, 0.2928, 0.4897]], "relaxed_in": "r²SCAN+U (U = 1 eV on V)", "before_relaxation": {"source": "a calculated one from the Alexandria database", "space_group": "C2/m", "cell": {"a": 9.579, "b": 5.614, "c": 5.557, "beta": 125.45}, "sites": [["Ca", "4i", 0.2507, 0, 0.7697], ["Ta", "2a", 0, 0, 0], ["V", "2d", 0, 0.5, 0.5], ["O", "4i", 0.2476, 0, 0.3456], ["O", "8j", 0.0535, 0.2475, 0.8069]]}}, "values": {"formation_energy_eV_per_atom": -3.224, "energy_above_hull_meV_per_atom": 17, "band_gap_eV": 0.98, "gap_is_direct": false, "least_direct_gap_eV": 1.05, "density_g_per_cm3": 5.77, "volume_Å3_per_atom": 11.74, "magnetic_order": "antiferromagnetic", "kind_of_order_is_decided_in_this_method": true, "net_moment_μB_per_formula_unit": 0.0, "formation_energy_with_spin_orbit_eV_per_atom": -3.223, "band_gap_with_spin_orbit_eV": 0.97, "dimensions_of_bonding": 3, "is_polar": false, "nearest_neighbours_Å": {"Ta–O": 1.97, "V–O": 1.98, "Ca–O": 2.33}, "neighbours": {"Ca": "12 O (5 at 2.33 to 2.44 and 7 at 2.80 to 3.19 Å) [distorted CaO₁₂ cuboctahedron]", "Ta": "6 O (2 at 1.97, 2 at 1.98 and 2 at 1.99 Å) [TaO₆ octahedron]", "V": "6 O (2 at 1.98, 2 at 2.00 and 2 at 2.05 Å) [VO₆ octahedron]", "O1": "1 V at 1.98 Å, 1 Ta at 1.98 Å (V–O–Ta 155°) and 2 Ca at 2.43 and 2.44 Å", "O2": "1 Ta at 1.99 Å, 1 V at 2.00 Å (Ta–O–V 149°) and 3 Ca (1 at 2.33, 1 at 2.80 and 1 at 2.87 Å)", "O3": "1 Ta at 1.97 Å, 1 V at 2.05 Å (Ta–O–V 158°) and 4 Ca (2 at 2.41 to 2.42 and 2 at 3.05 to 3.06 Å)"}, "shortest_distances_of_other_pairs_Å": {"Ca–V": 3.29, "Ca–Ta": 3.29, "Ca–Ca": 3.72, "Ta–V": 3.84}, "lowest_mixture_of_other_formulas": [{"formula": "Ca4Ta2O9", "space_group": "P2_1/c", "share_of_atoms": 0.375, "formation_energy_eV_per_atom": -3.431, "structure_is_from": "the Materials Project"}, {"formula": "CaV2O4", "space_group": "P2_1/c", "share_of_atoms": 0.35, "formation_energy_eV_per_atom": -2.81, "structure_is_from": "the Materials Project"}, {"formula": "Ca2Ta2O7", "space_group": "P2_1", "share_of_atoms": 0.275, "formation_energy_eV_per_atom": -3.422, "structure_is_by_analogy": true}], "energy_above_that_mixture_meV_per_atom": -13}, "notes_on_the_results": {"notes": ["The crystal's relaxation began in space group C2/m with 10 atoms in the primitive cell, and didn't keep that symmetry.", "Through its 12 O, Ca shares faces with 6 Ca, 4 Ta and 4 V, and corners with 12 Ca. Through its 6 O, Ta shares faces with 8 Ca, and corners with 6 V. Through its 6 O, V shares faces with 8 Ca, and corners with 6 Ta.", "The crystal lies 17 meV per atom above another structure of this formula, one from Alexandria in space group P2_1/c. That structure has a formation energy of −3.241 eV per atom and 11.7 Å³ per atom, and is listed with 20 atoms in its primitive cell. On its own mesh of k-points, that structure's gap is 1.2 eV in r²SCAN+U (a full calculation may find another magnetic order, and a gap that differs by about 1 eV).", "Occupations of the d shells' natural orbitals, out of 1 for each spin, with U = 1 eV on V: V, majority 0.98, 0.97, 0.27, 0.21, 0.15 and minority 0.23, 0.20, 0.11, 0.08 × 2.", "The electrons with a U may settle in several states, and this is the lowest that a search found in this cell. The orbitals with a U have less symmetry than the starting structure, and the atoms were free to follow."]}, "run_times": {"relaxation_and_ground_state": ["The learned potential PET-OMat, first guess at the structure, which DFT may not use (10 atoms): 9 s on 4 vCPUs (Intel Xeon).", "r²SCAN+U single point, 7 runs: from 12 s (20 atoms, 24 k-points, spin-polarised, light settings) to 27 s (10 atoms, 80 k-points, spin-polarised) on 4 vCPUs (AMD EPYC), summing to 2.2 min.", "r²SCAN+U single point, 14 runs (spin-polarised): from 13 s (20 atoms, 90 k-points, light settings) to 44 s (20 atoms, 196 k-points) on 16 vCPUs, summing to 5.2 min.", "r²SCAN+U search for the lowest filling of the orbitals, 3 runs (spin-polarised, light settings): from 21 s (20 atoms, 12 k-points) to 85 s (10 atoms, 3×3×3 k-mesh) on 4 vCPUs (AMD EPYC), summing to 2.5 min.", "r²SCAN+U relaxation, 5 runs (10 atoms, spin-polarised): from 27 s (210 k-points, 6 steps) to 64 s (144 k-points, 12 steps) on 16 vCPUs (AMD EPYC), summing to 3.6 min.", "r²SCAN+U single point with band energies, 3 runs (20 atoms, spin-polarised): from 14 s (60 k-points, bands at 12 k-points) to 39 s (196 k-points, bands at 275 k-points) on 16 vCPUs (AMD EPYC), summing to 83 s.", "r²SCAN+U+SOC single point with band energies (20 atoms, 60 k-points, bands at 12 k-points): 59 s on 16 vCPUs (AMD EPYC).", "Together these used 3.3 vCPU-hours."]}}